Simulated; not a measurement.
{"formula": "Co5Ni2", "space_group": "C2/m", "property": "surface energy and work function", "of": {"face": "(1 0 0)", "termination": "half a plane of Co, with Ni at 0.55 Å, Co at 1.10 Å and Co at 1.64 Å beneath it as cut"}, "method": {"name": "r²SCAN on a slab", "program": "dft", "known_error": "In our r²SCAN tests on four faces of Fe and Ni, work functions were 0.25 to 1.0 eV too low, and Fe's mean surface energy matched measurement; other magnets' are untested."}, "notes": ["The slab was started in the crystal's magnetic order, and no other was tried at the face.", "The surface stress is rough: in our test on one face of a metal, it went from 0.8 to 1.9 N/m with the mesh and the thickness.", "The moments are sizes, for each element's outermost atoms, however deep those lie. Each is within a sphere whose radius is about 0.4 of its atom's shortest bond, so a change in that bond at the face changes the value by that alone.", "The cut leaves half of one plane on each side, and a face that ends in a whole plane can have very different values.", "The cut breaks 41.1 Co–Ni (2.46 to 2.49 Å), 25.7 Co–Co (2.45 to 2.47 Å) and 5.1 Ni–Ni (2.43 Å) bonds per nm², for the two new faces together.", "The slab is bare and stoichiometric. A learned potential (PET-OMat) chose its cut and starting positions, from which r²SCAN relaxed it. A reconstruction may have been missed, and no other thickness was tried.", "The remaining notes are on the crystal's structure and ground state.", "r²SCAN puts the magnetic metals Cr, Fe and Co too low in energy beside many of their compounds, so one that has been made can seem unstable, most of all where that element is among its competing phases.", "r²SCAN can give a metal moments that are too large, or that the real one lacks, and can choose the wrong order."], "values": {"surface_energy_J_per_m2": 2.77, "work_function_eV": 4.39, "tensile_surface_stress_averaged_over_directions_N_per_m": 2.1, "outer_atoms_move_out_from_slab_middle_A": {"Co": -0.18}, "moment_within_spheres_of_topmost_atoms_μB": {"Co": 2.09, "Ni": 0.85}, "their_moment_within_spheres_in_the_crystal_μB": {"Co": 1.92, "Ni": 0.72}}, "structure": {"cell": {"a": 7.764, "b": 3.535, "c": 5.5, "beta": 98.59}, "sites": [["Co", "2a", 0, 0, 0], ["Co", "4i", 0.1433, 0, 0.4281], ["Co", "4i", 0.2862, 0, 0.8569], ["Ni", "4i", 0.4287, 0, 0.2873]], "relaxed_in": "r²SCAN", "starting_structure": "a calculated one from the Alexandria database", "slab": {"atoms": 42, "thickness_A": 11.5, "surface_cell": {"a": 5.5, "b": 7.07, "gamma": 90.0}}}, "ground_state": {"method": "r²SCAN", "program": "dft", "energy_above_hull_meV_per_atom": 24, "magnetic_order": "ferromagnetic"}, "notes_on_the_results": {"notes": ["Another cut of this face gives 2.76 J/m², as the mean of its two sides."]}, "run_times": {"this_property": ["The learned potential PET-OMat, first guess at the structure, which DFT may not use (7 atoms): 8 s on 4 vCPUs (Intel Xeon).", "The learned potential PET-OMat, screening and relaxations of candidate slabs, 3 runs (at most 96 atoms): from 26 s (1 face) to 2.4 min (17 faces) on 16 vCPUs (AMD EPYC), summing to 3.3 min.", "r²SCAN relaxation in a fixed cell, 4 runs (spin-polarised, cell with vacuum): from 46 s (14 atoms, 121 k-points, 5 steps) to 3.5 min (42 atoms, 42 k-points, 5 steps) on 16 vCPUs (Intel Xeon), summing to 9.6 min.", "r²SCAN single point, 8 runs (spin-polarised): from 51 s (14 atoms, 256 k-points, cell with vacuum) to 5.8 min (42 atoms, 80 k-points, cell with vacuum) on 16 vCPUs, summing to 16 min.", "Together these used 7.6 vCPU-hours.", "These runs were for 4 cuts of its faces together."]}}